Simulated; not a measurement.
{"formula": "InSnF3", "space_group": "Cm", "property": "Seebeck coefficient against doping and temperature", "of": {"carriers": "electrons"}, "method": {"name": "Boltzmann equation at a constant relaxation time, on r²SCAN's bands with spin–orbit coupling and without rVV10", "program": "The DFT code and BoltzTraP2 26.3.1", "known_error": "In our only tests with gaps over 1 eV in r²SCAN, on three oxides and TiCoSb, whose gaps reach 2.2 eV, it fell short of all 14 measured coefficients, typically by a third."}, "notes": ["BoltzTraP2 interpolated the bands from 756 k-points that symmetry leaves distinct, and misses further points near the edges by about 1 meV.", "Each mass is that of one parabolic band with as many electrons and the same conductivity or Seebeck coefficient.", "The values without an axis are for grains of all orientations side by side. In so low a symmetry the axes are the conductivity's principal ones, which are found anew at each doping and temperature.", "While one sign of carrier conducts, the coefficient depends on how the relaxation time changes with energy, and not on its length. The second set of values has scattering in proportion to the density of states, which in doped crystals missed measurements by more, nearly always falling short, and sometimes had the wrong sign.", "Doping only moves the Fermi level in the static crystal's bands, which is crude at 10²¹ per cm³. Phonon drag and polarons are left out, and whether the crystal can be so doped or so heated isn't calculated.", "The remaining notes are on the crystal's structure and ground state.", "The gap of a halide in r²SCAN+rVV10 is typically 25 to 35% too narrow, by our tests."], "caution": "Some of these results are doubtful; see the notes after them.", "structure": {"cell": {"a": 8.89, "b": 4.154, "c": 6.189, "beta": 122.66}, "sites": [["In", "2a", 0, 0, 0], ["Sn", "2a", 0.4859, 0, 0.4767], ["F", "2a", 0.0701, 0, 0.64], ["F", "2a", 0.5484, 0, 0.8588], ["F", "2a", 0.7519, 0, 0.5947]], "relaxed_in": "r²SCAN+rVV10", "starting_structure": "a calculated one, made by putting other elements into a structure from the Materials Project or the Crystallography Open Database and relaxing it with the learned potential PET-OMat"}, "values": {"net_doping_per_cm3": [1e+18, 1e+19, 1e+20, 1e+21], "seebeck_coefficient_microvolt_per_K": {"300 K": [-593, -396, -209, -72], "600 K": [-693, -495, -300, -125], "900 K": [-743, -545, -348, -161]}, "seebeck_coefficient_with_scattering_by_density_of_states_microvolt_per_K": {"300 K": [-527, -330, -146, -53], "600 K": [-631, -434, -242, -94], "900 K": [-693, -495, -300, -128]}, "seebeck_coefficient_by_axis_microvolt_per_K": {"best conducting": {"300 K": [-586, -389, -204, -71], "600 K": [-689, -491, -296, -123], "900 K": [-740, -542, -345, -158]}, "second": {"300 K": [-591, -394, -208, -71], "600 K": [-690, -492, -297, -121], "900 K": [-739, -541, -344, -156]}, "third": {"300 K": [-613, -416, -224, -76], "600 K": [-706, -507, -311, -132], "900 K": [-756, -558, -360, -173]}}, "conductivity_over_relaxation_time_1e18_per_ohm_m_s": {"300 K": [0.037, 0.37, 3.7, 33], "600 K": [0.035, 0.35, 3.4, 32], "900 K": [0.033, 0.32, 3.2, 31]}, "conductivity_over_relaxation_time_by_axis_1e18_per_ohm_m_s": {"best conducting": {"300 K": [0.048, 0.48, 4.6, 40], "600 K": [0.043, 0.42, 4.2, 38], "900 K": [0.039, 0.39, 3.9, 37]}, "second": {"300 K": [0.043, 0.43, 4.2, 37], "600 K": [0.039, 0.39, 3.9, 36], "900 K": [0.036, 0.36, 3.6, 34]}, "third": {"300 K": [0.021, 0.21, 2.2, 22], "600 K": [0.022, 0.22, 2.2, 22], "900 K": [0.022, 0.22, 2.2, 22]}}, "fermi_level_above_the_conduction_band_bottom_eV": {"300 K": [-0.11, -0.05, 0.02, 0.15], "600 K": [-0.28, -0.16, -0.04, 0.13], "900 K": [-0.48, -0.3, -0.12, 0.11]}, "conductivity_mass_in_electron_masses": {"300 K": [0.76, 0.76, 0.77, 0.86], "600 K": [0.82, 0.82, 0.82, 0.88], "900 K": [0.87, 0.87, 0.87, 0.92]}, "seebeck_mass_in_electron_masses": {"300 K": [2.2, 2.2, 2.2, 2.5], "600 K": [2.3, 2.3, 2.4, 2.4], "900 K": [2.3, 2.3, 2.3, 2.3]}, "highest_power_factor_over_relaxation_time_1e10_W_per_m_K2_s": {"300 K": 20, "600 K": 51, "900 K": 80}, "doping_at_that_power_factor_per_cm3": {"300 K": 4e+20, "600 K": 7e+20, "900 K": 1e+21}, "seebeck_coefficient_at_that_power_factor_microvolt_per_K": {"300 K": -118, "600 K": -148, "900 K": -161}, "gap_of_these_bands_eV": 2.02}, "ground_state": {"method": "r²SCAN+rVV10", "program": "dft", "energy_above_hull_meV_per_atom": 97, "magnetic_order": "none"}, "notes_on_the_results": {"notes": ["The bands have a gap of 2.02 eV, against a gap of 2.05 eV without spin–orbit coupling.", "Within 0.3 eV of their bottom, the conduction bands have minima at a point near k = (0.87, 0.44, −0.56) (2 valleys, in one spin–orbit branch), at a point near k = (0.67, 0, 0.19) (2 valleys) and at a point near k = (0.84, 0.44, −0.57) (2 valleys, in one spin–orbit branch, 0.07 eV higher). Here k is in the reciprocal axes of the conventional cell. Valleys with a barrier of under 15 meV between them count as one. Where the coupling parts the spins, a valley that is named for a point may lie beside it.", "The highest power factor is sought among the dopings of 10¹⁷ to 10²¹ per cm³ that give the coefficient the carriers' own sign, and leave the Fermi level within 0.5 eV of the gap. At 900 K it is still rising at one of those limits.", "The remaining notes are on the crystal's structure and ground state.", "The crystal's relaxation began in space group P1 with 5 atoms in the primitive cell, and ended within 0.03 Å of the higher symmetry of space group Cm."]}, "run_times": {"this_property": ["r²SCAN single point, 2 runs (5 atoms): 6 s (90 k-points) and 20 s (432 k-points) on 4 vCPUs (AMD EPYC).", "r²SCAN single point with band energies, 4 runs (5 atoms, 90 k-points): from 7 s (bands at 45 k-points) to 19 s (bands at 365 k-points) on 4 vCPUs (AMD EPYC), summing to 43 s.", "r²SCAN+SOC single point with band energies, 3 runs (5 atoms, 90 k-points): from 17 s (bands at 218 k-points) to 26 s (bands at 270 k-points) on 16 vCPUs (Intel Xeon), summing to 64 s.", "BoltzTraP2, band interpolation and Boltzmann transport (5 atoms, 6 bands, 756 irreducible k-points): 19 s on 4 vCPUs (AMD EPYC).", "BoltzTraP2, band interpolation and search for valleys (5 atoms, 6 bands, 756 irreducible k-points): 15 s on 4 vCPUs (AMD EPYC).", "Together these used 24 vCPU-minutes."]}}